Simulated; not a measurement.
{"series": "Permittivity and gap: perovskite SrTiO₃, as a (111) film under biaxial strain", "what_changes": "the strain", "about": "These values are gathered from the members' own records, and the series may have further members that aren't given here. A pair of members is compared in the methods that have both. The methods disagree on it if two put it in opposite orders, each by more than any stated margin, and it's otherwise too close to tell if one is within that margin. Signs are counted likewise. A percentage is null where the mean size is within the margin. Agreement between methods doesn't show that they're right.", "quantities": [{"quantity": "1000 over the static permittivity normal to the film", "methods_and_checks": ["DFT in VASP at 0 K, in small ordered cells, from structures that the learned potential PET-MAD proposed. Each functional has its own relaxations. A ferroelectric cell's permittivity is that of one frozen domain. So a dopant or strain that makes it more polar can lower it here, and yet raise it at room temperature, by bringing the Curie point nearer. No such permittivity has a check against measurements. Of the checks against measurements that bear on such cells, r²SCAN+rVV10 passed 2 and missed 3, as the members' records say. Undoped SrTiO₃ is slightly ferroelectric here in r²SCAN+rVV10 and PBEsol, but not in the LDA, so a change that undoes this can raise its permittivity. The real crystal isn't polar even when cold, because of its ions' quantum motion, which is left out here."], "members": [{"member": "−3%", "note": "Its own record lists a doubt.", "r²SCAN+rVV10": 3.3, "PBEsol": 2.2, "LDA": 5.4}, {"member": "−2%", "note": "Its own record lists a doubt.", "r²SCAN+rVV10": 2.2, "LDA": 4.5}, {"member": "−1%", "note": "By formal charges, its ions' shifts give a polarisation in µC/cm² of 0 in r²SCAN+rVV10, 6.3 in PBEsol and 0 in the LDA. Its own record lists a doubt.", "r²SCAN+rVV10": 0.8, "PBEsol": 1.4, "LDA": 3.1}, {"member": "−0.5%", "note": "By formal charges, its ions' shifts give a polarisation in µC/cm² of 0 in r²SCAN+rVV10, 9.3 in PBEsol and 0 in the LDA. In r²SCAN+rVV10 a direction is too flat to resolve, so the value may be as low as 0. Its own record lists a doubt.", "r²SCAN+rVV10": 0.1, "LDA": 2.5}, {"member": "0%", "note": "By formal charges, its ions' shifts give a polarisation in µC/cm² of 8.6 in r²SCAN+rVV10, 13.4 in PBEsol and 0 in the LDA. Its own record lists a doubt.", "r²SCAN+rVV10": 3.0, "PBEsol": 6.2}, {"member": "+0.5%", "note": "By formal charges, its ions' shifts give a polarisation in µC/cm² of 11.7 in r²SCAN+rVV10, 15.7 in PBEsol and 4.5 in the LDA. Its own record lists a doubt.", "r²SCAN+rVV10": 3.1, "PBEsol": 5.3, "LDA": 0.8}, {"member": "+1%", "note": "By formal charges, its ions' shifts give a polarisation in µC/cm² of 14.6 in r²SCAN+rVV10, 17.3 in PBEsol and 7.4 in the LDA. Its own record lists a doubt.", "r²SCAN+rVV10": 4.9, "PBEsol": 6.0, "LDA": 0.8}, {"member": "+2%", "note": "By formal charges, its ions' shifts give a polarisation in µC/cm² of 20.3 in r²SCAN+rVV10, 22.6 in PBEsol and 14.4 in the LDA. Its own record lists a doubt.", "r²SCAN+rVV10": 10.2, "PBEsol": 11.1, "LDA": 4.6}, {"member": "+3%", "note": "By formal charges, its ions' shifts give a polarisation in µC/cm² of 25.6 in r²SCAN+rVV10, 28.2 in PBEsol and 20.5 in the LDA. Its own record lists a doubt.", "r²SCAN+rVV10": 16.0, "PBEsol": 16.7, "LDA": 10.1}]}, {"quantity": "1000 over the mean static permittivity", "methods_and_checks": ["DFT in VASP at 0 K, in small ordered cells, from structures that the learned potential PET-MAD proposed. Each functional has its own relaxations. A ferroelectric cell's permittivity is that of one frozen domain. So a dopant or strain that makes it more polar can lower it here, and yet raise it at room temperature, by bringing the Curie point nearer. No such permittivity has a check against measurements. Of the checks against measurements that bear on such cells, r²SCAN+rVV10 passed 2 and missed 3, as the members' records say. Undoped SrTiO₃ is slightly ferroelectric here in r²SCAN+rVV10 and PBEsol, but not in the LDA, so a change that undoes this can raise its permittivity. The real crystal isn't polar even when cold, because of its ions' quantum motion, which is left out here."], "members": [{"member": "−3%", "note": "Its own record lists a doubt.", "r²SCAN+rVV10": 5.1, "PBEsol": 3.5, "LDA": 6.7}, {"member": "−2%", "note": "Its own record lists a doubt.", "r²SCAN+rVV10": 3.4, "PBEsol": 1.8, "LDA": 5.3}, {"member": "−1%", "note": "By formal charges, its ions' shifts give a polarisation in µC/cm² of 0 in r²SCAN+rVV10, 6.3 in PBEsol and 0 in the LDA. Its own record lists a doubt.", "LDA": 3.3}, {"member": "−0.5%", "note": "By formal charges, its ions' shifts give a polarisation in µC/cm² of 0 in r²SCAN+rVV10, 9.3 in PBEsol and 0 in the LDA. In r²SCAN+rVV10 a direction is too flat to resolve, so the value may be as low as 0. Its own record lists a doubt.", "r²SCAN+rVV10": 0.2, "LDA": 2.4}, {"member": "0%", "note": "By formal charges, its ions' shifts give a polarisation in µC/cm² of 8.6 in r²SCAN+rVV10, 13.4 in PBEsol and 0 in the LDA. In r²SCAN+rVV10 a direction is too flat to resolve, so the value may be as low as 0. Its own record lists a doubt.", "PBEsol": 3.3}, {"member": "+0.5%", "note": "By formal charges, its ions' shifts give a polarisation in µC/cm² of 11.7 in r²SCAN+rVV10, 15.7 in PBEsol and 4.5 in the LDA. Its own record lists a doubt.", "r²SCAN+rVV10": 2.6, "PBEsol": 4.0, "LDA": 1.0}, {"member": "+1%", "note": "By formal charges, its ions' shifts give a polarisation in µC/cm² of 14.6 in r²SCAN+rVV10, 17.3 in PBEsol and 7.4 in the LDA. Its own record lists a doubt.", "r²SCAN+rVV10": 3.6, "PBEsol": 4.1}, {"member": "+2%", "note": "By formal charges, its ions' shifts give a polarisation in µC/cm² of 20.3 in r²SCAN+rVV10, 22.6 in PBEsol and 14.4 in the LDA. Its own record lists a doubt.", "r²SCAN+rVV10": 7.3, "PBEsol": 7.5, "LDA": 3.0}, {"member": "+3%", "note": "By formal charges, its ions' shifts give a polarisation in µC/cm² of 25.6 in r²SCAN+rVV10, 28.2 in PBEsol and 20.5 in the LDA. Its own record lists a doubt.", "r²SCAN+rVV10": 11.1, "PBEsol": 11.7, "LDA": 6.2}]}, {"quantity": "the permittivity between fields of ±1 MV/cm normal to the film", "methods_and_checks": ["DFT in VASP at 0 K, in small ordered cells, from structures that the learned potential PET-MAD proposed. Each functional has its own relaxations. Of the checks against measurements that bear on such cells, r²SCAN+rVV10 passed none and missed 1, as the members' records say."], "members": [{"member": "−3%", "note": "Its own record lists a doubt.", "r²SCAN+rVV10": 203.0, "PBEsol": 227.0, "LDA": 157.0}, {"member": "−2%", "note": "Its own record lists a doubt.", "r²SCAN+rVV10": 223.0, "PBEsol": 252.0, "LDA": 175.0}, {"member": "−1%", "note": "The field switches it in PBEsol. Its own record lists a doubt.", "r²SCAN+rVV10": 254.0, "PBEsol": 282.0, "LDA": 199.0}, {"member": "−0.5%", "note": "The field switches it in PBEsol. Its own record lists a doubt.", "r²SCAN+rVV10": 272.0, "PBEsol": 304.0, "LDA": 218.0}, {"member": "0%", "note": "The field switches it in r²SCAN+rVV10 and PBEsol. Its own record lists a doubt.", "r²SCAN+rVV10": 302.0, "PBEsol": 340.0, "LDA": 262.0}, {"member": "+0.5%", "note": "The field switches it in every functional. Its own record lists a doubt.", "r²SCAN+rVV10": 320.0, "PBEsol": 365.0, "LDA": 285.0}, {"member": "+1%", "note": "The field switches it in every functional. Its own record lists a doubt.", "r²SCAN+rVV10": 337.0, "PBEsol": 375.0, "LDA": 297.0}, {"member": "+2%", "note": "The field switches it in every functional. Its own record lists a doubt.", "r²SCAN+rVV10": 187.0, "PBEsol": 298.0, "LDA": 328.0}, {"member": "+3%", "note": "The field switches it in the LDA. Its own record lists a doubt.", "r²SCAN+rVV10": 64.9, "PBEsol": 61.6, "LDA": 178.0}], "agreement": {"margin": 8.9, "all methods": {"on_each_member's_sign": {"agree": 9, "disagree": 0}, "on_each_pair's_order": {"agree": 27, "disagree": 8, "too_close_to_tell": 1}}, "PBEsol against r²SCAN+rVV10": {"on_each_member's_sign": {"agree": 9, "disagree": 0}, "on_each_pair's_order": {"agree": 32, "disagree": 3, "too_close_to_tell": 1}, "mean_difference": 38.0, "mean_absolute_difference_as_percent_of_the_mean_size": 16.1, "mean_absolute_difference_in_changes_between_members_as_percent_of_their_mean_size": 31.7}, "LDA against r²SCAN+rVV10": {"on_each_member's_sign": {"agree": 9, "disagree": 0}, "on_each_pair's_order": {"agree": 27, "disagree": 8, "too_close_to_tell": 1}, "mean_difference": -7.1, "mean_absolute_difference_as_percent_of_the_mean_size": 26.5, "mean_absolute_difference_in_changes_between_members_as_percent_of_their_mean_size": 76.0}}}, {"quantity": "the gap, in eV", "methods_and_checks": ["DFT in VASP at 0 K, in small ordered cells, from structures that the learned potential PET-MAD proposed. Each functional has its own relaxations, but for the hybrids and any G₀W₀, which are on the r²SCAN+rVV10 structures. Of the checks against measurements that bear on such cells, HSE06 passed 1 and missed none, as the members' records say."], "members": [{"member": "−3%", "note": "Its own record lists a doubt.", "r²SCAN+rVV10": 2.36, "PBEsol": 1.98, "LDA": 1.98, "HSE06": 3.47, "dielectric-dependent hybrid": 3.38}, {"member": "−2%", "note": "Its own record lists a doubt.", "r²SCAN+rVV10": 2.36, "PBEsol": 1.98, "LDA": 1.99, "HSE06": 3.48, "dielectric-dependent hybrid": 3.39}, {"member": "−1%", "note": "Its own record lists a doubt.", "r²SCAN+rVV10": 2.35, "PBEsol": 2.01, "LDA": 2.01, "HSE06": 3.47, "dielectric-dependent hybrid": 3.38}, {"member": "−0.5%", "note": "Its own record lists a doubt.", "r²SCAN+rVV10": 2.33, "PBEsol": 2.03, "LDA": 1.99, "HSE06": 3.44, "dielectric-dependent hybrid": 3.35}, {"member": "0%", "note": "Its own record lists a doubt.", "r²SCAN+rVV10": 2.39, "PBEsol": 2.11, "LDA": 1.97, "HSE06": 3.51, "dielectric-dependent hybrid": 3.43}, {"member": "+0.5%", "note": "Its own record lists a doubt.", "r²SCAN+rVV10": 2.4, "PBEsol": 2.08, "LDA": 2.01, "HSE06": 3.51, "dielectric-dependent hybrid": 3.46}, {"member": "+1%", "note": "Its own record lists a doubt.", "r²SCAN+rVV10": 2.43, "PBEsol": 2.11, "LDA": 2.01, "HSE06": 3.54, "dielectric-dependent hybrid": 3.5}, {"member": "+2%", "note": "Its own record lists a doubt.", "r²SCAN+rVV10": 2.5, "PBEsol": 2.17, "LDA": 2.04, "HSE06": 3.62, "dielectric-dependent hybrid": 3.62}, {"member": "+3%", "note": "Its own record lists a doubt.", "r²SCAN+rVV10": 2.58, "PBEsol": 2.25, "LDA": 2.1, "HSE06": 3.69, "dielectric-dependent hybrid": 3.74}], "agreement": {"margin": 0.02, "all methods": {"on_each_member's_sign": {"agree": 9, "disagree": 0}, "on_each_pair's_order": {"agree": 17, "disagree": 4, "too_close_to_tell": 15}}, "PBEsol against r²SCAN+rVV10": {"on_each_member's_sign": {"agree": 9, "disagree": 0}, "on_each_pair's_order": {"agree": 28, "disagree": 2, "too_close_to_tell": 6}, "mean_difference": -0.331, "mean_absolute_difference_as_percent_of_the_mean_size": 13.7, "mean_absolute_difference_in_changes_between_members_as_percent_of_their_mean_size": 42.3}, "LDA against r²SCAN+rVV10": {"on_each_member's_sign": {"agree": 9, "disagree": 0}, "on_each_pair's_order": {"agree": 18, "disagree": 1, "too_close_to_tell": 17}, "mean_difference": -0.4, "mean_absolute_difference_as_percent_of_the_mean_size": 16.6, "mean_absolute_difference_in_changes_between_members_as_percent_of_their_mean_size": 65.0}, "HSE06 against r²SCAN+rVV10": {"on_each_member's_sign": {"agree": 9, "disagree": 0}, "on_each_pair's_order": {"agree": 31, "disagree": 0, "too_close_to_tell": 5}, "mean_difference": 1.11, "mean_absolute_difference_as_percent_of_the_mean_size": 46.2, "mean_absolute_difference_in_changes_between_members_as_percent_of_their_mean_size": 6.1}, "dielectric-dependent hybrid against r²SCAN+rVV10": {"on_each_member's_sign": {"agree": 9, "disagree": 0}, "on_each_pair's_order": {"agree": 31, "disagree": 0, "too_close_to_tell": 5}, "mean_difference": 1.06, "mean_absolute_difference_as_percent_of_the_mean_size": 44.0, "mean_absolute_difference_in_changes_between_members_as_percent_of_their_mean_size": 59.5}}}]}